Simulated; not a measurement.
{"formula": "RbK2Np3S8", "space_group": "Cm", "property": "refractive index and optical absorption", "method": {"name": "r²SCAN+rVV10 by independent particles, moved to HSE06's gap, without excitons, local fields, phonons or spin–orbit coupling", "program": "dft", "known_error": "We have no test on magnets, and in our tests on 54 other crystals with direct gaps over 1.2 eV, it missed the refractive index measured below the gap by 3% on average."}, "notes": ["Spin–orbit coupling, which is left out, splits a partly filled f shell, and may change the gap and this spectrum markedly.", "The onsets share the error of HSE06's gap. We have no test on such magnets, and in our tests on four magnetic dioxides of actinides HSE06 missed the measured gap by 0.3 eV on average.", "Coordinates of k are in the reciprocal axes of the conventional cell.", "The remaining notes are on the crystal's structure and ground state.", "A partly filled 5f shell has several states in r²SCAN, and a calculation can end in one that is up to 0.1 eV per atom above the lowest, with another gap and another ranking of the magnetic orders. An order of the 5f electrons can distort a crystal far more here than it really does: in our tests it strained a cubic one by 3.5%.", "The ground state's moments on neptunium are the spins alone, without the orbital moments that spin–orbit coupling brings. The real moments on neptunium, and their order, may be quite different, or they may vanish.", "r²SCAN puts the filled 5f levels of neptunium too high and the empty ones too low, so the real gap may be much wider than r²SCAN's.", "r²SCAN+rVV10 can choose the wrong magnetic order, or give one to a crystal that really has none."], "caution": "Some of these results are doubtful; see the notes after them.", "structure": {"cell": {"a": 14.125, "b": 8.204, "c": 9.04, "beta": 123.07}, "sites": [["Rb", "2a", 0, 0, 0], ["K", "2a", 0.2752, 0, 0.7954], ["K", "2a", 0.6394, 0, 0.9022], ["Np", "2a", 0.6392, 0, 0.4023], ["Np", "4b", 0.3896, 0.2496, 0.4026], ["S", "2a", 0.3835, 0, 0.5839], ["S", "2a", 0.4074, 0, 0.2122], ["S", "2a", 0.8692, 0, 0.5858], ["S", "2a", 0.8945, 0, 0.2234], ["S", "4b", 0.1157, 0.2814, 0.5882], ["S", "4b", 0.1647, 0.2837, 0.2185]], "relaxed_in": "r²SCAN+rVV10", "starting_structure": "a calculated one from the Alexandria database"}, "values": {"refractive_index_at_long_wavelengths": 2.37, "electronic_permittivity": 5.62, "refractive_index_at_589_nm": 2.17, "refractive_index_at_589_nm_by_polarisation": {"at 14° from a": 2.01, "along b": 2.37, "at 47° from c": 2.18}, "birefringence_at_long_wavelengths": 0.454, "birefringence_at_589_nm": 0.359, "abbe_number": null, "onset_of_direct_absorption_at_1_per_μm_eV": 1.44, "onset_above_band_gap_eV": 0.06, "onset_of_direct_absorption_at_10_per_μm_eV": 1.67, "direct_absorption_at_589_nm_per_μm": 11, "efficiency_of_an_ideal_solar_cell_0.5_μm_thick_by_direct_absorption_percent": 30.9}, "ground_state": {"method": "r²SCAN+rVV10", "program": "dft", "energy_above_hull_meV_per_atom": 119, "magnetic_order": "ferromagnetic", "kind_of_order_is_decided_in_this_method": false}, "notes_on_the_results": {"notes": ["Every transition is moved up by 0.76 eV, which makes the least direct gap 1.44 eV, as in HSE06. The band gap in HSE06 is 1.39 eV, and without phonons nothing is absorbed between the two.", "The transition across r²SCAN+rVV10's least direct gap, at the zone-boundary point k = (1, 0, −0.5), is weak: its Kane energy 2|p|²/m is 0.01 eV, as a mean over polarisations. The first transition at that point whose mean Kane energy is 1 eV or more lies 2.75 eV higher.", "Some polarisation reaches 1 per μm at 1.44 eV, and at 1.81 eV all of them do, a spread of 0.36 eV. The first polarisation lies at 8° from a and the last nearly perpendicular to the ab plane, 89° apart.", "Up to 8 eV, the mean ε₂, smoothed by 0.1 eV, has peaks of 3.2 at 1.7 eV, 4.6 at 5.2 eV and 4.2 at 6.3 eV.", "Light of 589 nm lies above the direct gap, so the index there is the real part of a complex one, which we haven't tested and which can change fast with the wavelength. The mean index doesn't rise from 656 nm to 486, where it is 2.53 and 2.22, so it has no Abbe number.", "Sunlight (AM1.5G) offers 33.5 mA/cm² above the band gap of 1.39 eV, of which a film 500 nm thick on a mirror, with no reflection at its front, absorbs 30.9 by direct transitions. With only the radiative loss of a perfect absorber with that gap, a film's efficiency would be 30.9%. That is as uncertain as the absorption near the edge.", "The shift exceeds the gap that it corrects, so the strength of the absorption near the edge is uncertain. Where that absorption is strong, the index is uncertain too, even at long wavelengths. In a magnet one shift for all transitions is crude, and those within an ion's own shell, which colour many such crystals, are missing. With Np, spin–orbit coupling could lower the edge by anything from almost nothing to about 1.2 eV, and no value from this spectrum is corrected for that. If p, d or f levels of Np form a band edge, spin–orbit coupling mixes them, which can brighten a weak or forbidden transition, though not one that parity forbids, and can shrink the spread between polarisations. r²SCAN+rVV10 misplaces the f levels of Np, so the transitions from or to them are unreliable.", "The remaining notes are on the crystal's structure and ground state.", "The crystal's relaxation began in space group R3m with 14 atoms in the primitive cell, and didn't keep that symmetry.", "The magnetic order is undecided, since an order that lay near or below parallel spins in rougher runs has no final run on this structure."]}, "run_times": {"this_property": ["HSE06 single point with band energies, with its SCF unconverged, 2 runs (14 atoms, 3×3×3 k-mesh, bands at 8 k-points, spin-polarised): 80 s to 1.9 min each on 32 vCPUs (Intel Xeon).", "PBEsol+U single point, 4 runs (14 atoms, 8 k-points, spin-polarised): 45 s to 5.7 min each on 4 vCPUs (Intel Xeon), summing to 10 min.", "PBEsol+U search for the lowest filling of the orbitals (14 atoms, 8 k-points, spin-polarised, light settings): 8.2 min on 4 vCPUs (Intel Xeon).", "HSE06 single point with band energies (14 atoms, 3×3×3 k-mesh, bands at 8 k-points, spin-polarised): 14 min on 32 vCPUs (Intel Xeon).", "r²SCAN+rVV10 single point with independent-particle optics, 2 runs (14 atoms, 80 k-points, spin-polarised): 19 min (1 k-point for the optics, 59 empty bands) and 52 min (113 empty bands, k·p interpolation between the k-points) on 16 vCPUs (Intel Xeon).", "Together these used 30 vCPU-hours."]}}